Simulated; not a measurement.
{"formula": "Ti3PO", "space_group": "Cmcm", "property": "optical response and colour of a metal", "method": {"name": "r²SCAN", "program": "dft", "known_error": "In our tests on 21 metals, its reflectance near 633 nm missed the measured one by 4 percentage points in the median, but by 19 to 28 in copper, TiN and AuAl₂, and in an earlier test by 38 in VN."}, "notes": ["The spectrum is that of independent particles, without local fields or spin–orbit coupling. The free electrons' damping isn't calculated, but taken as 0.1 eV. The transitions between bands are smeared by 0.1 eV, and their lifetimes, which would smooth peaks and dips, are left out.", "A reflectance is a flat surface's at normal incidence, and the colour is that of its mirror reflection in daylight. They and ε are means over polarisations. The film is free-standing and has that mean ε, and the sunlight is AM1.5G. The sphere is far smaller than the wavelength, and a value for a range is a mean over photon energy.", "The lowest plasmon is taken as the first energy at which ε₁ rises through zero with an ε₂ under 2, or under 5 if that zero is sharp. The strongest peak of energy loss can lie far higher."], "values": {"unscreened_plasma_energy_of_free_electrons_eV": 3.36, "least_unscreened_plasma_energy_over_polarisations_eV": 2.36, "polarisation_of_plasmon_and_onset": "along c", "lowest_plasmon_eV": 7.09, "interband_onset_eV": null, "reflectance_percent": {"450 nm": 51, "550 nm": 57, "633 nm": 58, "650 nm": 58}, "permittivity_at_633_nm": {"ε1": -1.1, "ε2": 24}, "interband_ε2": {"0.5 eV": 53, "0.75 eV": 45, "1 eV": 43, "1.25 eV": 31, "1.5 eV": 25, "2 eV": 24, "3 eV": 12, "5 eV": 10}, "plasmonic_quality_−ε1/ε2_at_633_nm": 0.04, "colour_CIELAB": {"L*": 80, "a*": -1, "b*": 5, "C*": 6}, "sunlight_absorbed_by_an_opaque_piece_percent": 41, "daylight_through_a_10_nm_film_percent": 21, "width_of_hyperbolic_range_eV": 0.0, "absorption_of_a_small_sphere_in_water_um2_per_um3": {"400 to 700 nm": 16, "700 to 1350 nm": 4.7}, "mean_interband_ε2_from_800_to_2500_nm": 39}, "structure": {"cell": {"a": 3.245, "b": 10.071, "c": 7.695}, "sites": [["Ti", "4c", 0, 0.06, 0.25], ["Ti", "8f", 0, 0.359, 0.0563], ["P", "4c", 0, 0.7431, 0.25], ["O", "4a", 0, 0, 0]], "relaxed_in": "r²SCAN", "starting_structure": "a guess, made by putting other elements into another crystal's structure, and relaxing or resizing it with learned potentials"}, "ground_state": {"method": "r²SCAN", "program": "dft", "energy_above_hull_meV_per_atom": 0, "magnetic_order": "none"}, "notes_on_the_results": {"notes": ["The free electrons' plasma energy is 3.36 eV (2.9 along a, 2.4 along b and 4.5 along c). The plasmon is given for light polarised along c, where the crystal conducts best. That polarisation's ε₁ first rises through zero at 3.00 eV, but with an ε₂ of 11 that is too damped to count as a plasmon. The lowest zero that is sharp, or has little loss, is the plasmon at 7.09 eV. By axis, the lowest plasmons are: none under 8 eV (a zero at 0.55 eV is too damped) along a, 7.33 eV (a zero at 0.28 eV is too damped) along b and 7.09 eV (a zero at 3.00 eV is too damped) along c.", "Up to 8 eV, the mean ε₂ of the transitions between bands has a local peak of 10 at 5.1 eV. For light polarised along c, the ε₂ of the transitions between bands is already over 1 at 0.3 eV, the lowest energy that is looked at, so no onset is given. A clear window, in which it stays under 1 just above the plasmon, is looked for only where the plasmon lies under 5 eV.", "At 633 nm, by axis, ε is 4.5 + 30i along a, −4.0 + 21i along b and −3.7 + 22i along c.", "Between 0.5 and 5 eV, a small sphere of it in water absorbs with its most prominent peak at 3.92 eV, where its cross-section for each volume is 54 μm² per μm³ and ε is −2.0 + 6.3i for the polarisation that absorbs most. The sphere's plasmon needs ε₁ near −3.5 and a small ε₂.", "From 0.3 eV, the lowest energy that is looked at, to 2.07 eV, ε₁ is negative for one polarisation and positive for another, and that is the widest of several such stretches. But to count as hyperbolic it has to be larger in size than ε₂ in both, and no such range is 0.05 eV wide. Within that stretch it comes nearest at 0.67 eV, where ε is −0.78 + 50i along a, 22 + 56i along b and −19 + 46i along c."]}, "run_times": {"this_property": ["r²SCAN single point with independent-particle optics (10 atoms, 432 k-points, 216-point k-mesh for the optics, 119 bands, k·p interpolation between the k-points): 75 s on 4 vCPUs (AMD EPYC)."]}}